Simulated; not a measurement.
{"formula": "MgInBi", "space_group": "F-43m", "property": "optical response and colour of a metal", "method": {"name": "r²SCAN+rVV10", "program": "dft", "known_error": "In our tests on 21 metals, its reflectance near 633 nm missed the measured one by 4 percentage points in the median, but by 19 to 28 in copper, TiN and AuAl₂, and in an earlier test by 38 in VN."}, "notes": ["The spectrum is that of independent particles, without local fields or spin–orbit coupling. The free electrons' damping isn't calculated, but taken as 0.1 eV. The transitions between bands are smeared by 0.1 eV, and their lifetimes, which would smooth peaks and dips, are left out.", "A reflectance is a flat surface's at normal incidence, and the colour is that of its mirror reflection in daylight. They and ε are means over polarisations. The film is free-standing and has that mean ε, and the sunlight is AM1.5G. The sphere is far smaller than the wavelength, and a value for a range is a mean over photon energy."], "caution": "Some of these results are doubtful; see the notes after them.", "values": {"unscreened_plasma_energy_of_free_electrons_eV": null, "lowest_plasmon_eV": null, "interband_onset_eV": null, "reflectance_percent": {"450 nm": 78, "550 nm": 81, "633 nm": 80, "650 nm": 80}, "permittivity_at_633_nm": {"ε1": -24, "ε2": 18}, "interband_ε2": {"0.5 eV": 98, "0.75 eV": 268, "1 eV": 128, "1.25 eV": 46, "1.5 eV": 35, "2 eV": 17, "3 eV": 5.1, "5 eV": 5.8}, "plasmonic_quality_−ε1/ε2_at_633_nm": 1.4, "colour_CIELAB": {"L*": 92, "a*": -1, "b*": 2, "C*": 2}, "sunlight_absorbed_by_an_opaque_piece_percent": 19, "daylight_through_a_10_nm_film_percent": 23, "absorption_of_a_small_sphere_in_water_um2_per_um3": {"400 to 700 nm": 13, "700 to 1350 nm": 1.6}, "mean_interband_ε2_from_800_to_2500_nm": 128}, "structure": {"cell": {"a": 7.022}, "sites": [["Mg", "4a", 0, 0, 0], ["In", "4c", 0.25, 0.25, 0.25], ["Bi", "4d", 0.75, 0.75, 0.75]], "relaxed_in": "r²SCAN+rVV10", "starting_structure": "a calculated one from the Alexandria database"}, "ground_state": {"method": "r²SCAN+rVV10", "program": "dft", "energy_above_hull_meV_per_atom": 96, "magnetic_order": "none"}, "notes_on_the_results": {"notes": ["In this method it is a semimetal, whose few free carriers depend on how the Fermi level is smeared. Their plasma energy comes out about 0.3 eV, which is too rough to count as a value, and the plasmon gets none either.", "Up to 8 eV, the mean ε₂ of the transitions between bands has local peaks of 272 at 0.8 eV and 8.3 at 4.2 eV. It is already over 1 at 0.3 eV, the lowest energy that is looked at, so no onset is given.", "Between 0.5 and 5 eV, a small sphere of it in water absorbs with its most prominent peak at 3.57 eV, where its cross-section for each volume is 123 μm² per μm³ and ε is −3.4 + 3.1i. The sphere's plasmon needs ε₁ near −3.5 and a small ε₂.", "The remaining notes are on the crystal's structure and ground state.", "Another structure of this formula, one from Alexandria in space group Pnma, lies 37 meV per atom below the crystal.", "The ground state's bands, in r²SCAN+rVV10, touch or overlap only slightly, and that functional can close a real gap."]}, "run_times": {"this_property": ["r²SCAN+rVV10 single point with independent-particle optics (3 atoms, 7×7×7 k-mesh, 44 bands, k·p interpolation between the k-points): 23 s on 4 vCPUs (Intel Xeon)."]}}